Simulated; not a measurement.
{"formula": "Al2Sn(BO3)2F2", "space_group": "I4_1/amd", "property": "Mössbauer parameters", "of": {"nucleus": "119Sn"}, "method": {"name": "r²SCAN", "program": "dft", "known_error": "In our tests its isomer shifts missed 27 measured ones by 0.12 mm/s on average, and its splittings were typically a quarter off, and too large for tin(II)."}, "notes": ["The parameters are for atoms at rest. Velocities are for the γ ray of 23.87 keV. The splitting has the sign of eQVzz, for the excited level's tabulated quadrupole moment Q of −132 mb (Stone, IAEA, INDC(NDS)-0833, 2021).", "The isomer shift is against CaSnO₃ or SnO₂, from the density at the nucleus by a straight line that is fitted to the measured shifts of 27 sites. How well it ranks similar crystals hasn't been tested.", "Spin–orbit coupling is left out, which can move the gradients at and beside Sn. In our tests it moved some heavy elements' by next to nothing, and Bi's in Bi₂Se₃ by over half.", "The remaining notes are on the crystal's structure and ground state.", "The gap in r²SCAN is typically 20 to 30% too narrow, by our tests."], "structure": {"origin_choice": 2, "cell": {"a": 11.868, "c": 10.301}, "sites": [["Al", "16f", 0.1229, 0, 0], ["Sn", "8e", 0, 0.25, 0.1565], ["B", "16h", 0, 0.0851, 0.7761], ["O", "16h", 0, 0.0138, 0.8801], ["O", "32i", 0.0957, 0.1276, 0.72], ["F", "16g", 0.2294, 0.4794, 0.875]], "relaxed_in": "r²SCAN", "starting_structure": "a measured one from the Crystallography Open Database"}, "values": {"sites": {"Sn": {"isomer_shift_mm_per_s": 3.23, "quadrupole_splitting_mm_per_s": 1.77, "Vzz_1e21_V_per_m2": -21.0, "asymmetry": 0.32, "Vzz_axis": "along c"}}}, "ground_state": {"method": "r²SCAN", "program": "dft", "energy_above_hull_meV_per_atom": 0, "magnetic_order": "none"}, "notes_on_the_results": {"notes": ["By Löwdin's projections, Sn's valence shell holds 1.70 s and 1.22 p electrons, of which the p orbital along the axis of Vzz holds 0.62 electrons, and the two across it 0.30 each on average. These counts move charge from anions to cations, so they compare only between sites with like neighbours, and to about 0.03 electron. In our tests such counts followed large changes of a gradient, but not always those of about 10%. In a few test crystals an s electron was worth about +3.6 mm/s of shift, and a p electron −0.4."]}, "run_times": {"this_property": ["r²SCAN single point with electric field gradients (52 atoms, 4×4×4 k-mesh): 12 s on 16 vCPUs (AMD EPYC).", "r²SCAN single point (52 atoms, 4×4×4 k-mesh): 24 s on 16 vCPUs (AMD EPYC).", "Together these used 9.6 vCPU-minutes."]}}